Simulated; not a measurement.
{"material": "amorphous SiO₂/largely crystalline HfO₂ with an oxide layer of Ba, at 10.9×10¹⁴ cations/cm²", "family": "thinner and thicker dipole layers between amorphous silica and largely crystalline hafnia", "design": {"dopant": "Ba", "codopant": null, "share": 50, "cations": 12}, "added_cations_1e14_per_cm2": {"Ba": 10.88}, "method": "Learned potentials made this structure. NEP89 quenched the two films, and PET-MAD relaxed them, and then, with every mass set to 25 u, melted the middle of the stack at 5000 K, held it at 3200 K for 4.5 ps, cooled it to 1400 K in 9 ps and then to 100 K, and relaxed it. r²SCAN at 500 eV (PAW, Γ point, dipole correction) then relaxed it for up to 12 steps, towards 0.12 eV/Å. Atoms tagged 0 stayed where the potentials put them, and those tagged 2 moved as one body. The undoped stacks' and crystalline oxides' values were calculated beforehand in the DFT code, with the same PAW files. A threshold shift is the vacuum step of a blank, which is the same stack with a layer of HfO₂, less this stack's. The blank's layer has as many cations as this one. What HSE06 adds to the blank is taken from a blank with eight. No cell was tested for whether bonds still join the silica to the hafnia.", "check_against_measurements": "At this dose the method failed its check. With La, Al and Y, mean shifts from the blank were 0.37 V off, where predicting no shift gives 0.29, though the three came out in the measured order. From the stack with no layer, which wasn't the check's zero, they were 0.20 V off. The measured values were interpolated or scaled from other doses, and the other elements and quantities are unchecked at this one. No measured shift was compared for Ba.", "limits": "There is no silicon channel, gate metal or fixed charge, and the layer was put at the interface by hand. The potentials have no explicit long-range electrostatics. PET-MAD's energies favour large dipoles more than r²SCAN's do, so it probably exaggerates differences between layers. The slab's free faces can set its gap. The melt's height is fixed by an assumed volume for each oxide, which the added thickness mostly repeats.", "note": "This is one small glass. Its step scatters from glass to glass by 0.6 to 1.2 V, depending on the layer, so only the mean of many is a prediction. A state's shares are as the DFT code divides it among the atoms, and another division would give other shares.", "zero_of_the_shifts": "The blank only adds HfO₂ to HfO₂, which should shift nothing, yet its vacuum step lies 0.41 ± 0.05 V from that of the stack with no layer, for an unknown cause. So the zero of these shifts is unsure by about that much, and those from the blank were mostly more negative than the measured ones.", "threshold_shift_of_all_cells_V": {"mean": -1.905, "standard_error": 0.092, "cells": 128, "mean_from_the_stack_with_no_layer": -1.495}, "r2SCAN": {"vacuum_step_hafnia_less_silica_eV": 0.135, "slab_gap_eV": 2.798, "highest_filled_state_shares": {"Si": 0.0, "O": 0.87, "Hf": 0.0, "Ba": 0.13}, "lowest_empty_state_shares": {"Si": 0.38, "O": 0.57, "Hf": 0.0, "Ba": 0.06}, "threshold_shift_V": -0.84, "largest_force_left_eV_per_angstrom": 0.418, "dopants": {"Ba": {"effective_coordination_number": 4.77, "oxygen_bond_angstrom": 2.61, "share_of_its_oxygens_on_Si": 0.5, "share_of_its_oxygens_on_Hf": 0.44}}, "Si_O_Si_bridges": 43, "oxygens_on_one_Si": 10, "O_O_bonds": 0}, "structure_from_the_learned_potentials": {"cell_angstrom": [10.5, 10.5, 31.0], "elements": "Si Si O O Si O Si O O O O O Si O O O Si O O O O Si O O Si O O O O O Si O O O O O O Si O O Si O O O Si O O O O O O Si O Si O O O Si O Si Si O Si Si Si Si Si O Si O Si O O O O Hf O Hf O O Hf O O Hf Hf Hf O Hf Hf O Hf O O O O O O O O Hf Hf O O O Hf Hf O Hf O O O O O Hf O O Hf Hf O O O Hf O O O O O Hf O O O Hf Hf O O O O Hf Hf Hf O O O O Ba O O O O Ba O O O O Ba Ba O Ba O Ba Ba Ba Ba Ba O Ba Ba O", "tags": "111011001010100101001111001110011000111011100111001000000111101000000110222122221111121121111222212122212212221121122211112111211122212211212121111111111111111111111111", "positions_angstrom": [[9.45, 6.714, 13.306], [9.894, 5.456, 10.701], [9.669, 6.962, 10.021], [8.092, 8.083, 7.665], [0.228, 2.892, 9.031], [7.969, 6.952, 12.636], [3.524, 4.917, 7.69], [3.116, 3.634, 6.746], [1.424, 9.967, 9.861], [4.098, 6.416, 5.198], [4.252, 3.216, 11.282], [0.769, 2.7, 5.769], [0.036, 0.127, 10.491], [2.774, 8.664, 6.168], [2.64, 6.227, 7.331], [7.541, 2.691, 9.552], [5.498, 5.743, 5.831], [0.283, 4.378, 9.8], [1.29, 6.825, 5.243], [4.812, 10.078, 5.762], [3.72, 8.546, 10.42], [4.426, 4.638, 10.482], [10.364, 5.812, 12.212], [3.515, 0.635, 10.766], [6.309, 0.128, 5.957], [5.06, 5.32, 7.337], [6.272, 7.481, 14.677], [3.832, 5.913, 11.255], [3.448, 4.476, 9.209], [6.863, 2.955, 7.4], [2.055, 2.389, 6.725], [5.272, 1.63, 9.327], [3.115, 7.792, 12.989], [10.346, 6.828, 7.584], [1.585, 2.335, 8.284], [8.13, 5.674, 8.678], [10.466, 1.766, 10.164], [9.647, 9.831, 13.312], [5.827, 1.24, 11.969], [6.619, 6.899, 5.774], [9.948, 0.526, 16.315], [0.138, 0.015, 12.165], [5.589, 7.565, 12.086], [3.594, 10.123, 8.198], [2.75, 7.057, 5.937], [8.48, 4.626, 10.919], [5.978, 4.798, 10.02], [8.125, 10.215, 13.084], [6.418, 1.572, 5.197], [9.166, 7.465, 5.343], [10.158, 10.411, 14.755], [3.431, 10.082, 6.591], [10.021, 4.987, 5.832], [7.791, 7.989, 6.057], [2.642, 0.963, 6.227], [6.151, 4.342, 5.223], [6.517, 0.387, 7.542], [3.976, 7.49, 11.705], [10.064, 8.239, 13.369], [3.039, 9.921, 9.77], [4.758, 1.687, 10.886], [9.66, 3.036, 7.752], [7.503, 4.398, 9.62], [9.029, 7.041, 8.504], [10.364, 6.546, 5.973], [6.956, 3.012, 5.767], [6.589, 1.735, 8.427], [8.534, 3.008, 5.37], [9.867, 3.431, 6.178], [9.226, 9.939, 9.951], [6.462, 6.695, 13.27], [7.341, 9.453, 5.504], [6.031, 7.486, 25.796], [8.424, 9.235, 23.789], [3.224, 0.485, 25.744], [5.809, 4.077, 20.427], [5.702, 2.236, 23.985], [9.84, 0.482, 24.274], [6.031, 0.486, 25.797], [3.174, 9.237, 23.787], [7.82, 9.156, 18.457], [8.794, 7.67, 17.713], [9.213, 5.309, 19.884], [3.068, 2.183, 21.576], [0.363, 4.219, 20.182], [7.175, 9.235, 25.374], [6.312, 0.186, 18.494], [8.4, 2.302, 21.634], [4.589, 7.486, 24.27], [6.949, 8.82, 20.465], [3.061, 9.396, 21.634], [1.31, 6.09, 20.758], [1.024, 4.499, 18.359], [5.702, 5.735, 23.984], [3.173, 2.237, 23.787], [0.782, 0.482, 25.8], [3.173, 5.739, 23.788], [2.019, 1.756, 19.757], [8.472, 3.986, 25.748], [8.404, 5.663, 21.642], [1.927, 5.733, 25.375], [6.031, 3.987, 25.798], [0.452, 9.234, 23.987], [3.959, 0.542, 15.403], [7.176, 5.735, 25.375], [1.927, 2.233, 25.375], [4.143, 5.704, 19.97], [7.176, 2.234, 25.375], [0.781, 3.984, 25.803], [3.222, 3.985, 25.743], [7.215, 0.516, 21.856], [3.995, 7.51, 21.988], [8.423, 2.237, 23.79], [5.356, 7.47, 19.996], [1.646, 9.282, 20.205], [3.223, 7.486, 25.746], [9.839, 7.483, 24.275], [4.59, 3.986, 24.271], [6.01, 4.326, 18.47], [9.697, 4.026, 22.161], [7.212, 3.968, 21.914], [2.975, 5.612, 21.636], [0.451, 5.733, 23.988], [6.057, 7.816, 18.187], [7.031, 2.308, 20.121], [1.838, 0.57, 22.003], [0.451, 2.234, 23.99], [5.814, 0.582, 20.402], [4.379, 3.998, 22.096], [4.4, 9.365, 20.096], [0.783, 7.483, 25.8], [1.928, 9.232, 25.374], [9.839, 3.983, 24.276], [9.328, 9.749, 19.809], [8.472, 7.486, 25.749], [8.472, 0.484, 25.747], [9.855, 2.301, 20.154], [8.476, 9.363, 21.667], [4.591, 0.487, 24.272], [0.551, 0.538, 20.39], [5.702, 9.236, 23.984], [9.735, 0.483, 22.108], [8.423, 5.738, 23.79], [9.256, 7.519, 22.095], [3.385, 3.566, 18.064], [9.379, 5.898, 14.669], [2.498, 8.083, 16.63], [9.732, 2.113, 16.072], [6.07, 5.148, 13.42], [0.506, 4.259, 15.875], [6.596, 6.127, 20.825], [1.907, 3.799, 21.534], [0.708, 0.131, 17.219], [6.641, 2.352, 15.172], [7.314, 6.032, 16.721], [3.218, 10.19, 17.786], [4.568, 2.254, 20.163], [7.578, 2.387, 17.592], [8.526, 10.4, 16.912], [7.037, 9.482, 10.902], [2.161, 9.629, 14.49], [6.335, 10.225, 15.133], [0.697, 7.45, 18.536], [7.876, 2.862, 13.196], [2.962, 4.24, 15.702], [4.39, 2.811, 14.209], [3.795, 6.559, 15.285], [4.402, 0.462, 22.099]]}, "structure_after_r2SCAN": {"cell_angstrom": [10.5, 10.5, 31.0], "elements": "Si Si O O Si O Si O O O O O Si O O O Si O O O O Si O O Si O O O O O Si O O O O O O Si O O Si O O O Si O O O O O O Si O Si O O O Si O Si Si O Si Si Si Si Si O Si O Si O O O O Hf O Hf O O Hf O O Hf Hf Hf O Hf Hf O Hf O O O O O O O O Hf Hf O O O Hf Hf O Hf O O O O O Hf O O Hf Hf O O O Hf O O O O O Hf O O O Hf Hf O O O O Hf Hf Hf O O O O Ba O O O O Ba O O O O Ba Ba O Ba O Ba Ba Ba Ba Ba O Ba Ba O", "tags": "111011001010100101001111001110011000111011100111001000000111101000000110222122221111121121111222212122212212221121122211112111211122212211212121111111111111111111111111", "positions_angstrom": [[9.513, 6.85, 13.132], [9.931, 5.471, 10.657], [9.696, 6.978, 9.996], [8.092, 8.083, 7.665], [0.238, 2.911, 9.018], [8.085, 7.083, 12.365], [3.524, 4.917, 7.69], [3.116, 3.634, 6.746], [1.438, 9.994, 9.781], [4.098, 6.416, 5.198], [4.267, 3.172, 11.224], [0.769, 2.7, 5.769], [0.064, 0.159, 10.408], [2.774, 8.664, 6.168], [2.64, 6.227, 7.331], [7.548, 2.667, 9.548], [5.498, 5.743, 5.831], [0.323, 4.402, 9.752], [1.29, 6.825, 5.243], [4.812, 10.078, 5.762], [3.66, 8.49, 10.362], [4.446, 4.605, 10.451], [10.442, 5.827, 12.153], [3.535, 0.588, 10.755], [6.309, 0.128, 5.957], [5.06, 5.32, 7.337], [6.43, 7.667, 14.357], [3.844, 5.874, 11.217], [3.445, 4.447, 9.192], [6.863, 2.955, 7.4], [2.055, 2.389, 6.725], [5.234, 1.659, 9.265], [3.325, 7.765, 12.984], [10.346, 6.828, 7.584], [1.585, 2.335, 8.284], [8.13, 5.674, 8.678], [10.462, 1.802, 10.145], [9.773, 9.899, 13.236], [5.888, 1.166, 11.86], [6.619, 6.899, 5.774], [10.009, 0.96, 15.934], [0.223, 0.099, 12.062], [5.684, 7.534, 11.799], [3.594, 10.123, 8.198], [2.75, 7.057, 5.937], [8.537, 4.613, 10.88], [5.988, 4.768, 9.969], [8.263, 10.301, 12.995], [6.418, 1.572, 5.197], [9.166, 7.465, 5.343], [10.376, 10.412, 14.66], [3.431, 10.082, 6.591], [10.021, 4.987, 5.832], [7.791, 7.989, 6.057], [2.642, 0.963, 6.227], [6.151, 4.342, 5.223], [6.517, 0.387, 7.542], [4.052, 7.452, 11.632], [10.204, 8.327, 13.164], [3.042, 9.886, 9.749], [4.781, 1.644, 10.846], [9.66, 3.036, 7.752], [7.52, 4.381, 9.617], [9.029, 7.041, 8.504], [10.364, 6.546, 5.973], [6.956, 3.012, 5.767], [6.589, 1.735, 8.427], [8.534, 3.008, 5.37], [9.867, 3.431, 6.178], [9.277, 9.962, 9.837], [6.584, 6.773, 13.027], [7.341, 9.453, 5.504], [6.067, 8.211, 25.206], [8.46, 9.96, 23.198], [3.26, 1.21, 25.153], [5.865, 4.725, 19.905], [5.738, 2.961, 23.395], [9.876, 1.207, 23.684], [6.067, 1.211, 25.206], [3.21, 9.962, 23.196], [7.8, 9.8, 17.98], [8.866, 8.406, 17.218], [9.145, 6.017, 19.269], [3.082, 2.847, 20.996], [0.331, 4.966, 19.582], [7.211, 9.96, 24.783], [6.328, 0.856, 17.965], [8.476, 2.988, 21.053], [4.625, 8.211, 23.679], [6.937, 9.491, 19.976], [3.06, 10.104, 21.054], [1.297, 6.781, 20.182], [0.907, 5.147, 17.716], [5.738, 6.46, 23.394], [3.209, 2.962, 23.197], [0.818, 1.207, 25.209], [3.209, 6.464, 23.197], [2.144, 2.327, 19.128], [8.508, 4.712, 25.158], [8.405, 6.384, 21.067], [1.963, 6.458, 24.784], [6.067, 4.712, 25.208], [0.488, 9.959, 23.396], [3.946, 0.968, 14.84], [7.212, 6.46, 24.784], [1.963, 2.958, 24.784], [4.106, 6.461, 19.35], [7.212, 2.96, 24.784], [0.817, 4.709, 25.212], [3.258, 4.71, 25.152], [7.254, 1.224, 21.312], [4.022, 8.214, 21.401], [8.459, 2.962, 23.2], [5.342, 8.166, 19.469], [1.643, 9.917, 19.666], [3.259, 8.211, 25.155], [9.875, 8.208, 23.684], [4.626, 4.712, 23.68], [6.002, 4.927, 17.933], [9.748, 4.761, 21.552], [7.27, 4.657, 21.366], [2.986, 6.32, 21.038], [0.487, 6.459, 23.397], [6.069, 8.454, 17.646], [7.089, 2.987, 19.573], [1.845, 1.276, 21.387], [0.487, 2.959, 23.399], [5.845, 1.263, 19.877], [4.404, 4.737, 21.512], [4.408, 10.076, 19.53], [0.819, 8.208, 25.209], [1.964, 9.957, 24.783], [9.875, 4.708, 23.685], [9.301, 10.444, 19.26], [8.508, 8.211, 25.158], [8.508, 1.209, 25.156], [9.914, 3.012, 19.542], [8.51, 10.075, 21.108], [4.627, 1.212, 23.681], [0.578, 1.202, 19.679], [5.738, 9.961, 23.393], [9.78, 1.198, 21.5], [8.459, 6.463, 23.199], [9.286, 8.222, 21.513], [3.357, 4.286, 17.735], [9.388, 6.143, 14.537], [2.569, 8.8, 16.199], [9.835, 2.417, 15.217], [6.26, 5.231, 13.175], [0.74, 4.536, 15.219], [6.597, 6.794, 20.243], [1.989, 4.485, 20.762], [0.574, 0.877, 17.156], [6.752, 2.476, 14.823], [7.641, 6.483, 16.554], [3.238, 10.968, 17.247], [4.63, 2.937, 19.642], [7.698, 2.95, 17.081], [8.528, 11.008, 16.459], [7.123, 9.489, 10.846], [2.371, 9.94, 13.848], [6.259, 10.494, 14.815], [0.743, 8.136, 17.954], [8.171, 2.757, 12.99], [3.164, 4.792, 15.36], [4.574, 3.31, 13.964], [4.147, 7.102, 15.533], [4.429, 1.163, 21.531]]}, "run_times": ["melt and quench of 2 cells with the learned potential PET-MAD, 64 runs (168 atoms): 2,013 to 5,289 s each on 4 vCPUs (AMD EPYC, Intel Xeon).", "r²SCAN relaxation, 127 runs (168 atoms): 137 to 1,746 s each on 16 vCPUs (AMD EPYC, Intel Xeon).", "HSE06 single point, 4 runs (168 atoms): 495 to 1,125 s each on 16 vCPUs (AMD EPYC, Intel Xeon).", "r²SCAN relaxation (168 atoms): 643 s on 16 vCPUs (AMD EPYC)."]}